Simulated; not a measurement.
{"formula": "Ag(NH3)2F·2NH3", "space_group": "Pnna", "property": "effective masses", "method": {"name": "r²SCAN+rVV10 without spin–orbit coupling or phonons, as the bare bands' conductivity masses, averaged over each edge's carriers at 300 K", "program": "The DFT code and BoltzTraP2 26.3.1", "known_error": "We have no test on crystals of molecules, whose masses depend strongly on the functional, and whose real carriers often hop as small polarons."}, "notes": ["A carrier's mass is the harmonic mean over directions.", "The distance to the next band is the least at one k-point, among the states within 0.1 eV of the edge.", "The remaining notes are on the crystal's structure and ground state.", "r²SCAN+rVV10 puts Cu's and Ag's filled d levels too high, so such a compound's gap is typically 0.6 to 1.1 eV too narrow, and can close."], "structure": {"cell": {"a": 6.599, "b": 13.306, "c": 6.802}, "sites": [["Ag", "4a", 0, 0, 0], ["N", "8e", 0.0542, 0.1479, 0.0891], ["N", "8e", 0.1367, 0.6261, 0.0973], ["H", "8e", 0.0067, 0.661, 0.1414], ["H", "8e", 0.0724, 0.6829, 0.643], ["H", "8e", 0.1081, 0.1887, 0.9726], ["H", "8e", 0.103, 0.5526, 0.0741], ["H", "8e", 0.1627, 0.1468, 0.199], ["H", "8e", 0.1782, 0.6567, 0.9659], ["F", "4d", 0.7104, 0.25, 0.25]], "relaxed_in": "r²SCAN+rVV10", "starting_structure": "a calculated one from the Materials Project"}, "values": {"electron_mass_mₑ": 0.71, "electron_masses_by_direction_mₑ": {"along b": 0.47, "along a": 0.75, "along c": 1.3}, "electron_density_of_states_mass_mₑ": 0.75, "effective_density_of_conduction_states_at_300_K_per_cm3": 1.6e+19, "conduction_bottom_at": "Γ", "distance_to_the_next_conduction_band_eV": 0.54, "hole_mass_mₑ": 1.4, "hole_masses_by_direction_mₑ": {"along a": 0.5, "along b": 10, "along c": 21}, "hole_density_of_states_mass_mₑ": 5.1, "effective_density_of_valence_states_at_300_K_per_cm3": 2.9e+20, "valence_top_at": "Γ", "distance_to_the_next_valence_band_eV": 0.0}, "ground_state": {"method": "r²SCAN+rVV10", "program": "dft", "energy_above_hull_meV_per_atom": 37, "magnetic_order": "none"}, "run_times": {"this_property": ["r²SCAN+rVV10 single point with band energies, 7 runs (72 atoms, 18 k-points): from 5 s (bands at 1 k-point) to 93 s (bands at 320 k-points) on 16 vCPUs, summing to 4.6 min.", "BoltzTraP2, band interpolation and Boltzmann transport (72 atoms, 4 bands, 377 irreducible k-points): 8 s on 4 vCPUs (AMD EPYC).", "Together these used 74 vCPU-minutes."]}}